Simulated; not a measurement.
{"title": "Diffusion of Ir through Zr, by vacancies", "series": ["Guests in Zr, on the host's site", "Ir in elemental metals, on the host's site"], "method": "Plane-wave PAW DFT in our DFT code, in a neutral periodic cell of the ideal crystal, of fixed size, at 0 K, with no zero-point energy or spin–orbit coupling. The learned potential PET-MAD-S 1.6 proposed starting structures, and gives none of the values. r²SCAN relaxed them with quicker settings: a 2×2×2 k-mesh, a smearing of 0.2 eV, coarser grids, larger cores for a host's late metals, and plane waves that fade out around 390 eV. r²SCAN's energies are single points at those structures, on a 5×5×4 mesh (interpolated from a coarser one) with that cutoff at 570 eV and a search for lower electronic and magnetic states, and are extrapolated from a smearing of 0.1 eV to none. PBEsol, RPBE and optB86b-vdW gave single points on the coarse mesh, with spin only where r²SCAN has moments and with those structures stretched to each one's own lattice, and take r²SCAN's correction for the mesh.", "search": "The potential found 9 forms and tried 75 paths between them. r²SCAN then made 14 relaxations, screened the saddles that could matter by single points, and made 13 climbing-image elastic bands, from bent starts. No saddle's vibrations were calculated. The search allows one vacancy, within 5.8 Å of the guest, and at most one host atom on a wrong site, so it leaves out clusters of vacancies. This is diffusion through the perfect lattice, while in a real film grain boundaries are often much faster.", "definitions": "The migration barrier is the highest saddle of the lowest path found on which the guest can travel without end, over the defect's lowest form. The pair has to travel as a whole, so the vacancy must also get round the guest, or leave it and come back. A binding energy is positive where the two attract. The activation energies are the highest saddle over the lone guest on its site, with and without the cost of making the vacancy, and hold at low temperature while few guests are paired. But where a vacancy costs less than the binding energy, most guests on these sites are paired in equilibrium, so the one with equilibrium vacancies counts from the pair, and equals the migration barrier. Clusters aren't allowed for. A guest that prefers another sort of site has to pay that difference too. A removed host atom joins the host. A relaxation volume is by how much the defect would swell the crystal at a fixed shape (which the bulk modulus also assumes), and directions are on the conventional cell's three axes.", "known_errors": "Against measurements, the main method's activation energies were 7% off on average (0.23 eV, and at worst 32% too low, for Pt in Pt) for self-diffusion in 9 metals, and 6% off on average (0.22 eV, and at worst 17% too high, for Al in Zr) for 14 solutes in Ni, W, Ti and Zr. Differences between guests in one host were off by 0.28 eV, which is 74% of their mean size, and 10 of the 11 over 0.3 eV had the right sign. That misses our mark for the differences. The barrier wasn't checked apart from the other terms. In tests, a final mesh 1.6 times as dense moved 9 barriers by 0.01 eV on average (0.4% of their size, and 0.03 eV at most), and 21 vacancies' formation energies by 0.03 eV on average (1.4% of their size, and 0.13 eV at most). Cells of twice the size moved 14 barriers by 0.09 eV on average (3.0% of their size, and 0.39 eV at most), and 12 vacancies' formation energies by 0.07 eV on average (2.3% of their size, and 0.29 eV at most). VASP in our DFT code's place moved 7 barriers by 0.01 eV on average (0.3% of their size, and 0.02 eV at most), and 4 vacancies' formation energies by 0.01 eV on average (0.3% of their size, and 0.02 eV at most). The search can miss a lower path or form. Of 53 routes that a test searched again, twice as hard and with other potentials, 4 ended with a saddle or a resting form over 0.1 eV lower, and 2 with one that much higher, by up to 23% of the barrier. Binding energies are less sure in proportion. The denser mesh moved 7 of them by 0.03 eV on average (9% of their size, and 0.06 eV at most), and the larger cells moved 10 by 0.04 eV (10%, and 0.14 eV at most).", "host": {"name": "Zr", "structure": "hexagonal close-packed", "space_group": "P6_3/mmc (194)", "r²SCAN lattice constants, Å": [3.245, 3.245, 5.155], "r²SCAN bulk modulus, GPa": 95, "supercell": "96 sites, at least 12.98 Å from their images"}, "values": {"migration barrier, eV": {"r²SCAN": 1.02, "PBEsol": 1.08, "RPBE": 0.86, "optB86b-vdW": 1.01}, "vacancy's formation energy, eV": {"r²SCAN": 2.29, "PBEsol": 2.18, "RPBE": 2.05, "optB86b-vdW": 2.17}, "activation energy with equilibrium vacancies, eV": {"r²SCAN": 3.07, "PBEsol": 2.94, "RPBE": 2.72, "optB86b-vdW": 2.89}, "binding energy of the lowest pair, eV": {"r²SCAN": 0.24, "PBEsol": 0.31, "RPBE": 0.19, "optB86b-vdW": 0.29}, "activation energy at a fixed concentration of vacancies, eV": {"r²SCAN": 0.78, "PBEsol": 0.77, "RPBE": 0.66, "optB86b-vdW": 0.73}, "the path's highest hop that moves the guest": {"in which": "the guest moves 3.2 Å", "its top over the lowest pair, eV": {"r²SCAN": 1.02, "PBEsol": 1.08, "RPBE": 0.86, "optB86b-vdW": 1.01}}, "directions": "That barrier is for travel within the (0 0 1) plane or any equivalent. A vacancy that goes further than 5.8 Å from the guest wasn't tried, and might open more directions at that barrier.", "migration barrier in all three dimensions (an upper bound), eV": {"r²SCAN": 1.2, "PBEsol": 1.15, "RPBE": 0.99, "optB86b-vdW": 1.08}, "agreement": "r²SCAN, PBEsol, RPBE and optB86b-vdW put the migration barrier from 0.86 to 1.08 eV, a spread of 22% of r²SCAN's value."}, "rates": {"about": "Each is log₁₀ of a rate in s⁻¹, as ν exp(−E/kT) with that functional's energy. ν is 1.6 THz, the frequency in a sine-shaped well of the limiting hop's r²SCAN height, length and mass. That leaves out the entropy and the number of equivalent hops, which can add two or more decades, and an error of 0.1 eV is 0.75 decades at 400 °C.", "one pair's passages over the highest saddle": {"100 °C": {"r²SCAN": -1.5, "PBEsol": -2.4, "RPBE": 0.6, "optB86b-vdW": -1.5}, "400 °C": {"r²SCAN": 4.6, "PBEsol": 4.1, "RPBE": 5.8, "optB86b-vdW": 4.6}, "800 °C": {"r²SCAN": 7.4, "PBEsol": 7.1, "RPBE": 8.2, "optB86b-vdW": 7.4}}, "one guest atom's, with equilibrium vacancies": {"100 °C": {"r²SCAN": -29.3, "PBEsol": -27.6, "RPBE": -24.5, "optB86b-vdW": -26.9}, "400 °C": {"r²SCAN": -10.8, "PBEsol": -9.8, "RPBE": -8.1, "optB86b-vdW": -9.5}, "800 °C": {"r²SCAN": -2.2, "PBEsol": -1.6, "RPBE": -0.6, "optB86b-vdW": -1.4}}}, "the lowest form, in r²SCAN": {"form": "The guest is on a site of Zr, 0.6 Å from its centre. Empty site: Zr (3.6 Å from the guest).", "guest's nearest atoms' distances, Å": {"Zr": [2.76, 2.77, 2.86, 2.86, 2.93, 2.93, 3.4, 3.4, 3.41, 3.41, 3.48]}, "guest's moment, μB": 0.0, "relaxation volume, Å³": -25.1, "atoms around the guest (x y z from it, Å)": "Zr -2.75 -0.27 0.02; Zr -1.14 2.52 0.02; Zr -0.80 -1.34 2.39; Zr 0.76 1.36 2.39; Zr 0.57 1.49 -2.46; Zr -1.01 -1.24 -2.46; Zr -1.16 -3.20 -0.02; Zr 2.19 2.60 -0.02; Zr 3.40 -0.17 0.16; Zr 1.85 -2.87 0.15; Zr 2.12 -1.22 -2.47"}, "the highest saddle, in r²SCAN": {"on a hop in which": "the guest moves 3.2 Å", "guest's nearest atoms' distances, Å": {"Zr": [2.58, 2.63, 2.75, 2.76, 3.21, 3.24]}, "guest's moment, μB": 0.0, "relaxation volume, Å³": -17.3, "atoms around the guest (x y z from it, Å)": "Zr 0.02 2.48 0.72; Zr 0.03 -1.53 -2.14; Zr -1.58 1.26 -1.87; Zr 1.62 1.26 -1.85; Zr 0.02 -3.17 0.52; Zr 0.03 -1.33 2.96; Zr -1.62 1.44 3.20; Zr 1.67 1.43 3.20"}, "path": {"about": "Energies here are r²SCAN's with the quicker settings, over form A, which is the lowest with the final ones. These hops can be repeated without end, and each round advances the guest by 2.81 Å along [2 1 0] on average.", "forms": {"A": {"energy, eV": 0.0, "form": "The guest is on a site of Zr, 0.6 Å from its centre. Empty site: Zr (3.6 Å from the guest)."}, "B": {"energy, eV": 0.04, "form": "The guest is on a site of Zr, 0.61 Å from its centre. Empty or shared sites: Zr (3.3 Å from the guest), Zr (3.8 Å from the guest). An atom of Zr lies off the sites, 2.74 Å from the guest."}, "C": {"energy, eV": 0.02, "form": "The guest is on a site of Zr, 0.67 Å from its centre. Empty site: Zr (3.8 Å from the guest)."}, "D": {"energy, eV": 0.06, "form": "The guest is on a site of Zr, 0.12 Å from its centre. Empty site: Zr (3.3 Å from the guest)."}}, "hops": [{"from": "A", "to": "B", "in which": "an atom of Zr moves 2.75 Å, an atom of Zr moves 1.25 Å and the guest moves 1.06 Å", "top, eV": 0.1}, {"from": "B", "to": "B", "in which": "the guest moves 3.2 Å", "top, eV": 1.04}, {"from": "B", "to": "C", "in which": "an atom of Zr moves 2.12 Å", "top, eV": 0.12}, {"from": "C", "to": "D", "in which": "the guest moves 0.57 Å", "top, eV": 0.07}, {"from": "D", "to": "B", "in which": "an atom of Zr moves 0.74 Å and the guest moves 0.72 Å", "top, eV": 0.08}, {"from": "B", "to": "A", "in which": "an atom of Zr moves 2.75 Å, an atom of Zr moves 1.25 Å and the guest moves 1.06 Å", "top, eV": 0.1}]}, "run_times": ["r²SCAN relaxation of the perfect supercell, in our DFT code (96 atoms): 91 s on 16 vCPUs (AMD EPYC).", "r²SCAN single points at the full cutoff, on the fine mesh with a search for lower electronic states, and on the coarse mesh, in our DFT code, 7 runs (95 to 96 atoms): 47 to 69 s each on one H100.", "single points in PBEsol, RPBE, optB86b-vdW, in our DFT code, 4 runs (95 to 96 atoms): 11 to 43 s each on one H100.", "relaxations of a reference crystal or molecule in each functional, in our DFT code, 4 runs (1 to 2 atoms): 8 to 30 s each on 8 vCPUs (AMD EPYC, Intel Xeon).", "a search for forms and paths with the learned potential PET-MAD-S 1.6, which only proposes structures (95 atoms): 952 s on 8 vCPUs (AMD EPYC).", "a stretch of the search for the lowest path, which is many r²SCAN relaxations and elastic bands, in our DFT code (95 atoms): 498 s on one H100.", "a search for single sites' forms with the learned potential PET-MAD-S 1.6, which only proposes structures, 2 runs (95 to 96 atoms): 88 to 129 s each on 4 vCPUs (AMD EPYC).", "r²SCAN relaxations of one site, in our DFT code, 2 runs (95 to 96 atoms): 86 to 749 s each on 8 vCPUs (AMD EPYC, AMD EPYC 9755)."]}